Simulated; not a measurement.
{"formula": "Sc4Sb2AsTe", "space_group": "P2/m", "property": "Bader charges", "method": {"name": "r²SCAN, with Bader's analysis of the density", "program": "our DFT code", "known_error": "In our tests on over 100 crystals, our DFT code's and VASP's mean charges of an element differed by 0.01 e in the median, and by about 0.3 e at most, in perchlorates, where our DFT code's match a calculation with all the electrons."}, "notes": ["Sites are numbered by element in the order of the structure's list, and are given only where an element's atoms differ by 0.05 e or more.", "A Bader charge is not an oxidation state: in a salt it's usually smaller, and in an alloy it also counts how the atoms share the space.", "Our own script averages the atoms' charges, and gives any maximum of the density on a bond between two like atoms of a non-metal or metalloid to those atoms.", "Electrons between the atoms, as in an electride, count as an atom's unless the density has a maximum there.", "The values leave out spin–orbit coupling."], "values": {"mean_charges_e": {"Sc": 1.6, "Sb": -1.61, "As": -1.8, "Te": -1.37}, "charges_of_unlike_sites_e": {"Sb1": -1.66, "Sb2": -1.57}, "mean_basin_volumes_Å3": {"Sc": 12.0, "Sb": 37.6, "As": 33.1, "Te": 36.8}}, "structure": {"cell": {"a": 7.082, "b": 4.08, "c": 7.081, "beta": 109.25}, "sites": [["Sc", "2m", 0.2328, 0, 0.7382], ["Sc", "2n", 0.2356, 0.5, 0.252], ["Sb", "1a", 0, 0, 0], ["Sb", "1e", 0.5, 0.5, 0], ["As", "1f", 0, 0.5, 0.5], ["Te", "1g", 0.5, 0, 0.5]], "relaxed_in": "r²SCAN", "starting_structure": "a calculated one from the Alexandria database"}, "ground_state": {"method": "r²SCAN", "program": "our DFT code", "energy_above_hull_meV_per_atom": 47, "magnetic_order": "none"}, "run_times": {"this_property": ["Our DFT code, r²SCAN single point with Bader charges (8 atoms, 432 k-points): 9 s on 16 vCPUs (AMD EPYC)."]}}